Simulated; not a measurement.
{"formula": "NbVMn", "space_group": "Imma", "property": "electric field gradients and quadrupole couplings", "method": {"name": "r²SCAN", "program": "dft", "known_error": "In our tests on 74 crystals, none a known magnet or with a U, 83 quadrupole couplings lay typically 10% from the measured ones, but small ones can be far off, and in four salts with nearly degenerate d orbitals Fe's Mössbauer splittings were mostly 1.6 to 3 times too large."}, "notes": ["The gradients are for atoms at rest. Vzz is the tensor's principal value of largest size. A coupling is the size of eQVzz/h, for the isotope's tabulated quadrupole moment Q (Stone, IAEA, INDC(NDS)-0833, 2021).", "The remaining notes are on the crystal's structure and ground state.", "r²SCAN can give a metal moments that are too large, or that the real one lacks, and can choose the wrong order."], "caution": "Some of these results are doubtful; see the notes after them.", "structure": {"cell": {"a": 4.947, "b": 5.068, "c": 6.935}, "sites": [["Nb", "4e", 0, 0.25, 0.6271], ["V", "4c", 0.25, 0.25, 0.25], ["Mn", "4a", 0, 0, 0]], "relaxed_in": "r²SCAN", "starting_structure": "a calculated one from the Alexandria database"}, "values": {"sites": {"Nb": {"Vzz_1e21_V_per_m2": 2.4, "asymmetry": 0.39, "Vzz_axis": "at 71° to its shortest bond (to Mn)", "isotope": "93Nb", "quadrupole_coupling_size_MHz": 18.6, "highest_NQR_line_MHz": 3.06}, "V": {"Vzz_1e21_V_per_m2": 1.43, "asymmetry": 0.31, "isotope": "51V", "quadrupole_coupling_size_MHz": 1.8, "highest_NQR_line_MHz": 0.381}, "Mn": {"Vzz_1e21_V_per_m2": -2.22, "asymmetry": 0.28, "isotope": "55Mn", "quadrupole_coupling_size_MHz": 17.7, "highest_NQR_line_MHz": 5.24}}}, "ground_state": {"method": "r²SCAN", "program": "dft", "energy_above_hull_meV_per_atom": 48, "magnetic_order": "antiferromagnetic"}, "notes_on_the_results": {"notes": ["By Löwdin's projections, Nb's d orbitals hold 4.37 electrons, and dxy + dx²−y² − (dxz + dyz)/2 − dz² is +0.03, with z along the axis of Vzz. These counts move charge from anions to cations, so they compare only between sites with like neighbours, and to about 0.03 electron. A positive imbalance makes Vzz more positive, but uneven p orbitals, which aren't counted, often outweigh it.", "At V and Mn, a coarser mesh of k-points may change the gradient by up to a quarter, or by 0.04 × 10²¹ V/m² where it is small.", "The gradients are those of the magnetic state, whose order, uneven filling of the orbitals or slight distortion can give a site a gradient or an asymmetry that the structure's symmetry forbids. Where it makes a site's atoms differ, the largest is given. Vzz runs from +1.06 to +1.43 at V. An NQR line leaves out the hyperfine field of that order, which would split it.", "The remaining notes are on the crystal's structure and ground state.", "In its magnetic order, a distortion strains the crystal by up to 0.4%, which is averaged out in the structure that is given."]}, "run_times": {"this_property": ["r²SCAN single point with electric field gradients, 2 runs (12 atoms, spin-polarised): 55 s (500 k-points) and 85 s (1,183 k-points) on 16 vCPUs (Intel Xeon).", "r²SCAN single point (12 atoms, 500 k-points, spin-polarised): 21 s on 16 vCPUs (AMD EPYC).", "Together these used 43 vCPU-minutes."]}}